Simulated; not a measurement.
{"formula": "Na6PdP2", "space_group": "R-3m", "property": "band gap", "method": {"name": "HSE06, without phonons or spin–orbit coupling, but for the values that name the coupling", "program": "dft", "known_error": "In our tests on nine compounds of Pd, Pt or Ir without moments, none an oxide, fluoride or chloride, HSE06 missed the measured gap by 0.3 eV on average, either way."}, "notes": ["Coordinates of k are in the reciprocal axes of the conventional cell."], "structure": {"cell": {"a": 4.929, "c": 27.424}, "sites": [["Na", "6c", 0, 0, 0.1914], ["Na", "6c", 0, 0, 0.2984], ["Na", "6c", 0, 0, 0.4177], ["Pd", "3a", 0, 0, 0], ["P", "6c", 0, 0, 0.0875]], "relaxed_in": "r²SCAN", "starting_structure": "a calculated one from the Open Quantum Materials Database"}, "values": {"band_gap_eV": 0.84, "gap_type": "indirect", "valence_top_at": "zone-boundary point k = (0, 0, 1.5)", "conduction_bottom_at": "zone-boundary point k = (0.5, 0, 0.5)", "least_direct_gap_eV": 0.95, "least_direct_gap_at": "Γ", "band_gap_with_spin_orbit_eV": 0.79}, "ground_state": {"method": "r²SCAN", "program": "dft", "energy_above_hull_meV_per_atom": 4, "band_gap_eV": 0.54, "magnetic_order": "none"}, "notes_on_the_results": {"notes": ["The gap with spin–orbit coupling is HSE06's, less the 0.05 eV that the coupling takes from the gap in r²SCAN on this structure."]}, "run_times": {"this_property": ["HSE06 single point with band energies, 2 runs (9 atoms, 100 k-points): 14 s (bands at 1 k-point) and 22 s (bands at 3 k-points) on 16 vCPUs (AMD EPYC).", "r²SCAN+SOC single point with band energies (9 atoms, 100 k-points, with a search for the band edges over many further k-points): 8 s on 16 vCPUs (Intel Xeon).", "Together these used 12 vCPU-minutes.", "Of these, the runs added for a study of the band edges with spin–orbit coupling (methods run: r²SCAN+SOC) used 2.1 vCPU-minutes.", "A calculation may also rest on runs that weren't added for it."]}}